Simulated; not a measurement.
{"formula": "Mn6Ge2B", "space_group": "P-62m", "property": "dilute substitutional solute", "of": {"solute": "Al"}, "method": {"name": "r²SCAN supercell, relaxed in a fixed cell and corrected for its strain", "program": "dft", "known_error": "In pure non-magnetic metals, plain r²SCAN missed 22 measured heats of solution by 0.13 eV on average and up to 0.5, 32 changes of volume by 0.6 Å³ and up to 3.8, with transition metals' the worst, and 18 bindings with a vacancy by 0.07 eV and up to 0.2, and all three heats at saturation were 0.3 to 0.7 eV too high; no compound was checked; no magnet was checked in this functional."}, "notes": ["One atom of Al took the place of one of Ge or Mn or B in a ferromagnetic supercell of 81 atoms that repeats every 9.5 Å, and the atoms were relaxed in the fixed cell. Each of four unlike sites was calculated.", "An element's sites are numbered in the order in which the structure lists them.", "The remaining notes are on the crystal's structure and ground state.", "r²SCAN can give a metal moments that are too large, or that the real one lacks, and can choose the wrong order.", "r²SCAN's large moments on Mn made several metals' volumes over 5% too large in our tests."], "structure": {"cell": {"a": 6.468, "c": 3.176}, "sites": [["Mn", "3f", 0.2347, 0, 0], ["Mn", "3g", 0.6109, 0, 0.5], ["Ge", "2c", "1/3", "2/3", 0], ["B", "1b", 0, 0, 0.5]], "relaxed_in": "r²SCAN", "starting_structure": "a guess, made by putting other elements into another crystal's structure, and relaxing or resizing it with learned potentials"}, "values": {"replaces": "Ge", "heat_of_solution_from_its_element_eV": -0.12, "chemical_potential_of_the_replaced_atom_for_that_heat_from_its_element_eV": -0.48, "heat_of_solution_at_saturation_eV": 0.49, "change_of_volume_Å3_per_solute_atom": 1.9, "solute_moment_μB": -0.2}, "ground_state": {"method": "r²SCAN", "program": "dft", "energy_above_hull_meV_per_atom": 21, "magnetic_order": "ferromagnetic"}, "notes_on_the_results": {"notes": ["Its heat of solution on Ge is −0.12 eV, counted from fcc Al (space group Fm-3m), so dissolving it gives off heat. By these energies the host lies above a mixture of other phases, and so can't grow in equilibrium. The conditions that those would set stand in for its growth, and of them the one that favours the solute most is taken, with a chemical potential, counted from the element at 0 K, of −0.48 eV for Ge, in equilibrium with solid Mn₅Ge₂ from the Materials Project and solid Mn₄Ge from our own calculations. The heat would be −0.04 eV on Mn1, 0.22 eV on B and 0.31 eV on Mn2, in the growth that favours each. So those differences needn't be site preferences. The Al prefers the site of Ge to that of Mn1 by 0.13 eV where the host is grown poorest in Ge or B, and the site of Mn1 to that of Ge by 0.03 eV where it is poorest in Mn. At saturation the heat on Ge is 0.49 eV, with chemical potentials, counted from the elements at 0 K, of −0.60 eV for Al and −0.47 eV for Ge, in equilibrium with solid Mn₅Ge₂ from the Materials Project, solid MnAl from the Materials Project and solid Mn₃Al from our own calculations. That heat depends on how stable solid Mn₃Al really is, for which only a predicted structure was used. The higher the heat at saturation, the less dissolves. The host lies 21 meV per atom above its competing phases of other formulas, and is taken as level with them for the chemical potentials, which is a convention: setting them by the host and some of those phases could move a heat by many times that much.", "With the Al on Ge, relaxing moves the nearest atoms: 9 Mn by 0.03 Å outwards. The Al stays on the site, and as nearest neighbours has 9 Mn at 2.56 to 2.58 Å. By the cell's stress and the host's bulk modulus, each atom of Al would swell the crystal by 1.9 Å³, or 15% of a mean atom's volume. The Al has a moment of 0.16 μB, against the host's. It changes the crystal's net moment by +0.18 μB.", "On Mn1 the Al would change the volume by −2.2 Å³, has next to no moment, and has 2 B at 2.29 Å, 6 Mn at 2.61 to 2.67 Å and 2 Ge at 2.64 Å. On B it would change the volume by +13.2 Å³, has a moment of 0.14 μB against the host's, and has 9 Mn at 2.40 to 2.56 Å. On Mn2 it would change the volume by −0.7 Å³, has next to no moment, and has 1 B at 2.62 Å, 4 Ge at 2.64 Å and 6 Mn at 2.66 to 2.89 Å.", "No site between the atoms was calculated. Each cell was relaxed again after the Al had been pushed 0.3 Å off its place, so that no symmetry could hold it. That gained no more than 0.02 eV. A lower form may still have been missed. Zero-point motion and the entropy of vibrations are left out."]}, "run_times": {"this_property": ["Choice of a supercell: 2 s on 16 vCPUs (Intel Xeon).", "r²SCAN single point, 7 runs (spin-polarised): from 21 s (9 atoms, 1,350 k-points) to 9.3 min (81 atoms, 150 k-points) on 16 vCPUs, summing to 26 min.", "r²SCAN relaxation in a fixed cell, 12 runs (81 atoms, 3×3×3 k-mesh, spin-polarised): from 99 s (4 steps) to 8.0 min (5 steps) on 16 vCPUs, summing to 51 min.", "Together these used 21 vCPU-hours.", "Its runs, timed or not, include those on the perfect crystal, but not any shared ones behind its elements' energies and its competing phases."]}}